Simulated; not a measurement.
{"formula": "NdP3O9", "space_group": "C222_1", "property": "refractive index and optical absorption", "method": {"name": "r²SCAN by independent particles, moved to HSE06's gap, without excitons, local fields, phonons or spin–orbit coupling", "program": "our DFT code"}, "notes": ["The 4f electrons of Nd are held in the core, so every transition from or to them is missing, and the real crystal can absorb light below these onsets.", "The onsets share the error of HSE06's gap. In our tests on 19 crystals other than halides to which it gave over 6 eV, HSE06 missed the measured gap, mostly an edge of absorption, by 0.65 eV on average, and was usually too narrow.", "The remaining notes are on the crystal's structure and ground state.", "Nd is calculated as trivalent, with its 4f electrons held in the core, so their moment and levels are left out. Its PAW file is pslibrary's, regenerated with an added f projector that was set by agreement with VASP.", "The gap in r²SCAN is usually too narrow, but the 4f levels that are left out, above all Pr's and Tb's, can really lie inside a wide gap, and make the real one narrower still."], "caution": "The crystal's structure or ground state is in some doubt; see the notes after the results.", "values": {"refractive_index_at_long_wavelengths": 1.61, "electronic_permittivity": 2.61, "refractive_index_at_589_nm": 1.63, "refractive_index_at_589_nm_by_polarisation": {"along a": 1.64, "along b": 1.63, "along c": 1.61}, "birefringence_at_long_wavelengths": 0.03, "birefringence_at_589_nm": 0.032, "abbe_number": 75, "onset_of_direct_absorption_at_1_per_μm_eV": 7.86, "onset_above_band_gap_eV": 0.36, "onset_of_direct_absorption_at_10_per_μm_eV": 8.37, "direct_absorption_at_589_nm_per_μm": 0, "efficiency_of_an_ideal_solar_cell_0.5_μm_thick_by_direct_absorption_percent": 0.0}, "structure": {"cell": {"a": 8.556, "b": 11.214, "c": 7.319}, "sites": [["Nd", "4a", 0.1235, 0, 0], ["P", "4a", 0.7485, 0, 0], ["P", "8c", 0.01, 0.3254, 0.4535], ["O", "4b", 0, 0.3763, 0.25], ["O", "8c", 0.0202, 0.1957, 0.0404], ["O", "8c", 0.1384, 0.3911, 0.9564], ["O", "8c", 0.1531, 0.02, 0.6677], ["O", "8c", 0.1546, 0.3732, 0.5374]], "relaxed_in": "r²SCAN", "starting_structure": "a measured one from the Crystallography Open Database"}, "ground_state": {"method": "r²SCAN", "program": "our DFT code", "energy_above_hull_meV_per_atom": 0, "magnetic_order_without_4f_moments": "none"}, "notes_on_the_results": {"notes": ["Every transition is moved up by 1.18 eV, which makes the least direct gap 7.50 eV, as in HSE06. That is also its band gap.", "The transition across r²SCAN's least direct gap, at Γ, is weak: its Kane energy 2|p|²/m is 0.05 eV, as a mean over polarisations (0.00 along a, 0.15 along b and 0.00 along c). That is summed over the 2 transitions within about 0.03 eV of the lowest. The first transition at that point whose mean Kane energy is 1 eV or more lies 1.45 eV higher.", "Direct absorption that is under 1 per μm, but can still matter in a thick piece, begins at the least direct gap of 7.50 eV.", "Some polarisation reaches 1 per μm at 7.82 eV, and at 7.98 eV all of them do, a spread of 0.16 eV. By axis, it is first reached at 7.83 eV along a, 7.82 eV along b and 7.98 eV along c.", "Up to 14 eV, the mean ε₂, smoothed, has peaks of 2.5 at 9.5 eV, 3.3 at 11.0 eV and 3.1 at 12.3 eV.", "The remaining notes are on the crystal's structure and ground state.", "Learned potentials relaxed some other structures of this formula and put them higher, and DFT didn't calculate them, so one may still be lower."], "on_the_method": {"known_error": "We have no test with 4f electrons held in the core, and in our tests on 54 other crystals with direct gaps over 1.2 eV, it missed the refractive index measured below the gap by 3% on average."}}, "run_times": {"this_property": ["Our DFT code, HSE06 single point with band energies (26 atoms, 3×3×3 k-mesh, bands at 6 k-points): 2.4 min on 16 vCPUs (AMD EPYC).", "Our DFT code, r²SCAN single point with independent-particle optics, 2 runs (26 atoms, 48 k-points): 43 s (1 k-point for the optics, 63 empty bands) and 5.5 min (92 empty bands) on 4 vCPUs (AMD EPYC).", "Together these used 64 vCPU-minutes."]}}